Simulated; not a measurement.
{"formula": "C2H4K2N2O5", "space_group": "P2_1/c", "property": "electric field gradients and quadrupole couplings", "method": {"name": "r²SCAN+rVV10", "program": "dft", "known_error": "In our tests on 74 crystals, 83 quadrupole couplings of various elements lay typically 10% from the measured ones, and within 25% four times in five, though small ones can be far off."}, "notes": ["The gradients are for atoms at rest. Vzz is the tensor's principal value of largest size. A coupling is the size of eQVzz/h, for the isotope's tabulated quadrupole moment Q (Stone, IAEA, INDC(NDS)-0833, 2021). A site's number counts its element's sites in the structure's order.", "Our tests had no ²H, and no ¹⁴N in a molecule. Where water or a CH₃, NH₃ or NH₄ group turns, a measured coupling is an average, and can be far smaller.", "The remaining notes are on the crystal's structure and ground state.", "The gap in r²SCAN+rVV10 is typically 20 to 30% too narrow, by our tests."], "caution": "Some of these results are doubtful; see the notes after them.", "values": {"sites": {"K1": {"Vzz_1e21_V_per_m2": -2.3, "asymmetry": 0.73, "isotope": "39K", "quadrupole_coupling_size_MHz": 3.35, "highest_NQR_line_MHz": 1.82}, "K2": {"Vzz_1e21_V_per_m2": -2.02, "asymmetry": 0.65, "isotope": "39K", "quadrupole_coupling_size_MHz": 2.95, "highest_NQR_line_MHz": 1.58}, "C1": {"Vzz_1e21_V_per_m2": 3.79, "asymmetry": 0.12}, "C2": {"Vzz_1e21_V_per_m2": 3.42, "asymmetry": 0.24}, "O1": {"Vzz_1e21_V_per_m2": -13.4, "asymmetry": 0.45, "isotope": "17O", "quadrupole_coupling_size_MHz": 8.27, "highest_NQR_line_MHz": 2.39}, "O2": {"Vzz_1e21_V_per_m2": 20.2, "asymmetry": 0.85, "isotope": "17O", "quadrupole_coupling_size_MHz": 12.5, "highest_NQR_line_MHz": 3.4}, "O3": {"Vzz_1e21_V_per_m2": -12.0, "asymmetry": 0.6, "isotope": "17O", "quadrupole_coupling_size_MHz": 7.42, "highest_NQR_line_MHz": 2.1}, "O4": {"Vzz_1e21_V_per_m2": 24.0, "asymmetry": 0.45, "isotope": "17O", "quadrupole_coupling_size_MHz": 14.9, "highest_NQR_line_MHz": 4.3}, "O5": {"Vzz_1e21_V_per_m2": -12.8, "asymmetry": 0.86, "isotope": "17O", "quadrupole_coupling_size_MHz": 7.91, "highest_NQR_line_MHz": 2.14}, "N1": {"Vzz_1e21_V_per_m2": -8.84, "asymmetry": 0.49, "Vzz_axis": "at 56° to its shortest bond (to O)", "isotope": "14N", "quadrupole_coupling_size_MHz": 4.37, "highest_NQR_line_MHz": 3.82}, "N2": {"Vzz_1e21_V_per_m2": -6.22, "asymmetry": 0.83, "Vzz_axis": "at 86° to its shortest bond (to N)", "isotope": "14N", "quadrupole_coupling_size_MHz": 3.07, "highest_NQR_line_MHz": 2.94}, "H1": {"Vzz_1e21_V_per_m2": 2.75, "asymmetry": 0.08, "isotope": "2H", "quadrupole_coupling_size_MHz": 0.19, "highest_NQR_line_MHz": 0.147}, "H2": {"Vzz_1e21_V_per_m2": 3.61, "asymmetry": 0.11, "isotope": "2H", "quadrupole_coupling_size_MHz": 0.25, "highest_NQR_line_MHz": 0.194}, "H3": {"Vzz_1e21_V_per_m2": 2.62, "asymmetry": 0.08, "isotope": "2H", "quadrupole_coupling_size_MHz": 0.181, "highest_NQR_line_MHz": 0.14}, "H4": {"Vzz_1e21_V_per_m2": 3.08, "asymmetry": 0.13, "isotope": "2H", "quadrupole_coupling_size_MHz": 0.213, "highest_NQR_line_MHz": 0.167}}}, "structure": {"cell": {"a": 7.73, "b": 13.367, "c": 7.045, "beta": 109.96}, "sites": [["K", "4e", 0.1192, 0.0286, 0.3225], ["K", "4e", 0.1868, 0.7376, 0.22], ["C", "4e", 0.1841, 0.1896, 0.7397], ["C", "4e", 0.3493, 0.1236, 0.8556], ["O", "4e", 0.0381, 0.1482, 0.6319], ["O", "4e", 0.1916, 0.595, 0.5137], ["O", "4e", 0.2086, 0.2176, 0.2639], ["O", "4e", 0.2665, 0.5366, 0.2054], ["O", "4e", 0.4444, 0.6596, 0.0305], ["N", "4e", 0.2594, 0.5067, 0.5222], ["N", "4e", 0.2959, 0.0199, 0.8635], ["H", "4e", 0.4089, 0.1508, 1.0101], ["H", "4e", 0.4176, 0.6055, 0.1094], ["H", "4e", 0.4524, 0.1261, 0.7814], ["H", "4e", 0.4279, 0.1806, 0.3941]], "relaxed_in": "r²SCAN+rVV10", "starting_structure": "a measured one from the Crystallography Open Database"}, "ground_state": {"method": "r²SCAN+rVV10", "program": "dft", "energy_above_hull_meV_per_atom": 331, "magnetic_order": "none"}, "notes_on_the_results": {"notes": ["By Löwdin's projections, N1's p orbital along the axis of Vzz holds 1.43 electrons, and the two across it 1.04 each on average; N2's p orbital along the axis of Vzz holds 1.38 electrons, and the two across it 1.06 each on average. These counts move charge from anions to cations, so they compare only between sites with like neighbours, and to about 0.03 electron. In our tests such counts followed large changes of a gradient, but not always those of about 10%.", "Where the asymmetry is near 1, Vzz's sign and axis say little."]}, "run_times": {"this_property": ["r²SCAN+rVV10 single point with electric field gradients (60 atoms, 60 k-points): 29 s on 16 vCPUs (AMD EPYC).", "r²SCAN+rVV10 single point (60 atoms, 60 k-points): 39 s on 16 vCPUs (AMD EPYC).", "Together these used 18 vCPU-minutes."]}}